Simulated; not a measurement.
{"reaction": "SnHCl3 → SnHCl2 + Cl", "what": "Loss of Cl from trichlorohydridotin as a radical, in the gas", "about": "Each species is calculated as one uncharged molecule in vacuum, in its lowest form found, whatever its form in a real solid, liquid or vapour. Molecules are chosen to fill series, and some have never been made.", "series": ["Loss of Cl from MHCl3 as a radical, in the gas", "Loss of X from SnHX3 as a radical, in the gas", "Loss of Cl from SnCl3Z as a radical, in the gas", "Loss of Cl from SnClₙH₄₋ₙ as a radical, in the gas"], "method": {"program": "The DFT code, in Gaussian basis sets, with all electrons and scalar relativity (X2C).", "structures": "Shapes, conformers and spins were searched with the learned potential OrbMol-v2. The lowest few of each spin were then relaxed in PBE0-D3(BJ), which also gave the harmonic vibrations. That used x2c-TZVPPall on C and H, and the energies' basis on other atoms.", "energies": "Single points on those structures, each with a search for lower electronic states, in x2c-TZVPPall (quadruple zeta from K on) with added diffuse functions, and with no counterpoise correction. Open shells are unrestricted, and so is a singlet where that lowers it. Each species has the spin that is lowest in ωB97M-V, which is the main method. ωB97M(2) is a double hybrid.", "CCSD(T)": "On restricted Hartree–Fock orbitals, in x2c-TZVPPall, plus MP2's change on going to x2c-QZVPPall with added diffuse functions. Hf to Hg instead have cc-pwCVTZ-PP and cc-pwCVQZ-PP, with core potentials. The valence is correlated, with any shells just under it, and the rest is frozen. It isn't extrapolated to a complete basis.", "thermal_terms": "An ideal gas at 1 bar, of rigid rotors with PBE0-D3(BJ)'s unscaled harmonic vibrations. The entropy of modes under about 100 cm⁻¹ is damped by Grimme's formula. Only one conformer counts, so entropies and free energies of floppy molecules are rough. All the methods share these terms, and the spin–orbit shift.", "charges_and_bond_orders": "Intrinsic charges and spin populations come from the DFT code's own form of intrinsic atomic orbitals, and bond orders are Wiberg–Mayer indices in similar orbitals.", "spin_orbit_coupling": "Its shift is that of self-consistent two-component PBE0, in a triple-zeta basis with spin–orbit core potentials on heavy atoms. A light degenerate radical has its first-order lowering instead, and a free F, Cl or Br atom has its hydride's shift plus that lowering (an atom's from the DFT code's built-in PBE atom)."}, "check_against_measurements": "On 36 measured main-group bond enthalpies (nearly all to H, halogens or alkyls, and none of them to Ga or In), ωB97M-V is off by a mean of 10 kJ/mol (3.1%), and passes the marks that were set beforehand. Its changes between like molecules are 18% off, and 40 of the 40 clear ones have the right sign. The other methods' mean errors are PBE0-D3(BJ) 4.7% on 39, r²SCAN-D4 5.4% on 39, ωB97M(2) 3.3%, CCSD(T) 3.3% on 38. Cases that the two ωB97M functionals were probably fitted to don't count for those.", "check_of_the_search": "Of 139 random reactions that were searched again, with 2.5 times the effort and other random starts, 0 of 263 species and 2 of 32 saddles came out over 4 kJ/mol lower. The largest fall in a barrier was 41 kJ/mol (13%). The reaction enthalpies moved by a mean of 0.1 kJ/mol (0.04%). That leaves out 1 whose repeat hadn't ended.", "products_less_reactants": {"enthalpy_at_298_K_kJ_per_mol": {"ωB97M-V": 366.5, "PBE0-D3(BJ)": 360.1, "r²SCAN-D4": 358.3, "ωB97M(2)": 368.9, "CCSD(T)": 363.0}, "agreement": "The 5 values agree on its sign. They span 11 kJ/mol, or 3% of ωB97M-V's.", "its_parts_kJ_per_mol": {"ωB97M-V electronic energy": 374.5, "spin–orbit shift": -3.9, "PBE0-D3(BJ) zero-point energy": -6.2, "heating to 298 K": 2.1}, "PBE0-D3(BJ)_entropy_at_298_K_J_per_mol_K": 144, "ωB97M-V_Gibbs_energy_at_1_bar_kJ_per_mol": {"298 K": 324, "500 K": 294, "700 K": 264}, "D3(BJ)_dispersion's_part_of_PBE0's_value_kJ_per_mol": 5.8}, "the_broken_bond_in_PBE0-D3(BJ)": {"ligand": "Cl", "distances_Å": {"Sn–Cl": 2.302}, "bond_order": 0.85, "relaxed_force_constant_N_per_m": 241, "ligand's_intrinsic_charge_e": -0.35, "ligand's_Bader_charge_e": -0.55, "electronic_energy_to_part_the_unrelaxed_fragments_kJ_per_mol": 373, "their_relaxation_afterwards_kJ_per_mol": {"the rest": -6, "the ligand": 0}}, "ceilings_on_the_rate": {"method": "A rough ceiling, as no path was searched: the equilibrium constant, times the rate at which the two products would rejoin if every collision of hard spheres 5 Å across did so, and at most kT/h. A barrier to rejoining, a change of spin or the need to line up makes the real rate lower, perhaps by powers of ten. It's the forward rate alone, in the high-pressure limit, so a small molecule at a reactor's pressure can be far slower, and a surface far faster. The rates aren't checked against measurements, and an error of 10 kJ/mol changes one 8-fold at 300 °C. The methods share their entropies, whose error can be tenfold too, and isn't in the spread.", "200 °C": {"log10_of_the_rate_per_s": {"ωB97M-V": -23.0, "PBE0-D3(BJ)": -22.3, "r²SCAN-D4": -22.1, "ωB97M(2)": -23.3, "CCSD(T)": -22.6}, "spread_across_methods_in_powers_of_ten": 1.2, "in_ωB97M-V": {"set_by": "the products' parting", "ΔH_kJ_per_mol": 367, "log10_of_the_prefactor_of_exp(−ΔH/RT)_per_s": 17.4}}, "300 °C": {"log10_of_the_rate_per_s": {"ωB97M-V": -16.0, "PBE0-D3(BJ)": -15.4, "r²SCAN-D4": -15.2, "ωB97M(2)": -16.2, "CCSD(T)": -15.7}, "spread_across_methods_in_powers_of_ten": 1.0, "in_ωB97M-V": {"set_by": "the products' parting", "ΔH_kJ_per_mol": 367, "log10_of_the_prefactor_of_exp(−ΔH/RT)_per_s": 17.4}}, "400 °C": {"log10_of_the_rate_per_s": {"ωB97M-V": -11.0, "PBE0-D3(BJ)": -10.5, "r²SCAN-D4": -10.4, "ωB97M(2)": -11.2, "CCSD(T)": -10.8}, "spread_across_methods_in_powers_of_ten": 0.8, "in_ωB97M-V": {"set_by": "the products' parting", "ΔH_kJ_per_mol": 367, "log10_of_the_prefactor_of_exp(−ΔH/RT)_per_s": 17.4}}}, "species": [{"species": "SnHCl3", "name": "trichlorohydridotin", "formula": "HCl3Sn", "spin": "singlet", "starts_relaxed": {"by the learned potential": 16, "by DFT, until clearly higher": 3}, "in_PBE0-D3(BJ)": {"bonds_to_the_centre": [{"ligand": "H", "count": 1, "distances_Å": {"Sn–H": 1.694}, "bond_order": 0.86, "relaxed_force_constant_N_per_m": 234, "ligand's_intrinsic_charge_e": -0.12}, {"ligand": "Cl", "count": 3, "distances_Å": {"Sn–Cl": 2.302}, "bond_order": 0.85, "relaxed_force_constant_N_per_m": 241, "ligand's_intrinsic_charge_e": -0.35}], "angles_degrees": {"Cl–Sn–Cl": [107], "Cl–Sn–H": [112]}, "centre's_charge_e": {"intrinsic": 1.18, "Bader": 1.91}, "dipole_moment_D": 2.01, "highest_filled_level_eV": -9.43, "orbital_gap_eV": 7.14, "zero_point_energy_kJ_per_mol": 27.5, "entropy_at_298_K_J_per_mol_K": 344, "strongest_harmonic_infrared_bands_[cm⁻¹,km/mol]": [[130, 10], [379, 12], [391, 166], [550, 106], [1995, 54]], "atoms_Å": "Sn 0.000 0.000 0.000; H 0.403 -1.642 0.093; Cl 0.072 0.768 -2.169; Cl 1.448 1.296 1.235; Cl -2.123 0.397 0.797"}}, {"species": "SnHCl2", "name": "dichlorohydridotin", "formula": "HCl2Sn", "spin": "doublet", "⟨S²⟩_in_ωB97M-V": 0.754, "starts_relaxed": {"by the learned potential": 16, "by DFT, until clearly higher": 3}, "in_PBE0-D3(BJ)": {"bonds_to_the_centre": [{"ligand": "H", "count": 1, "distances_Å": {"Sn–H": 1.738}, "bond_order": 0.88, "relaxed_force_constant_N_per_m": 183, "ligand's_intrinsic_charge_e": -0.11}, {"ligand": "Cl", "count": 2, "distances_Å": {"Sn–Cl": 2.337}, "bond_order": 0.9, "relaxed_force_constant_N_per_m": 210, "ligand's_intrinsic_charge_e": -0.36}], "angles_degrees": {"Cl–Sn–Cl": [106], "Cl–Sn–H": [107]}, "centre's_charge_e": {"intrinsic": 0.84, "Bader": 1.4}, "centre's_intrinsic_spin_population": 0.66, "dipole_moment_D": 2.58, "highest_filled_level_eV": -7.2, "orbital_gap_eV": 2.87, "zero_point_energy_kJ_per_mol": 21.3, "entropy_at_298_K_J_per_mol_K": 323, "strongest_harmonic_infrared_bands_[cm⁻¹,km/mol]": [[106, 3], [363, 111], [473, 19], [495, 30], [1764, 92]], "atoms_Å": "Sn 0.000 0.000 0.000; H -1.076 0.953 0.977; Cl 0.119 1.046 -2.087; Cl 2.129 0.218 0.940"}}, {"species": "Cl", "name": "chlorine atom", "formula": "Cl", "smiles": "[Cl]", "spin": "doublet", "⟨S²⟩_in_ωB97M-V": 0.752}], "run_times": ["search over shapes, conformers and spins, with the learned potential OrbMol-v2, 2 runs (4 to 5 atoms): 11 to 15 s each on 4 vCPUs (AMD EPYC).", "PBE0-D3(BJ) relaxations and vibrations, in the DFT code, 3 runs (1 to 5 atoms): 5 to 169 s each on 4 vCPUs (AMD EPYC, Intel Xeon).", "single points in four functionals, with PBE0's charges and bond orders, in the DFT code, 3 runs (1 to 5 atoms): 7 to 54 s each on 4 vCPUs (AMD EPYC, Intel Xeon).", "PBE0 single points without and with spin–orbit coupling, in the DFT code, 3 runs (2 to 5 atoms): 3 to 26 s each on 4 vCPUs (AMD EPYC).", "CCSD(T) in a triple-zeta basis, and MP2 in a quadruple-zeta one, in the DFT code, 2 runs (4 to 5 atoms): 21 to 30 s each on 8 vCPUs (AMD EPYC).", "CCSD(T) in a triple-zeta basis, and MP2 in a quadruple-zeta one, in the DFT code (1 atoms): 4 s on 4 vCPUs (AMD EPYC).", "PBE0-D3(BJ) single points of the two unrelaxed fragments, in the DFT code (4 atoms): 5 s on 4 vCPUs (AMD EPYC)."]}